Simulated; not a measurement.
{"formula": "AsCl3", "space_group": "P2_12_12_1", "property": "relaxed structure and formation energy", "method": {"name": "r²SCAN+rVV10", "program": "dft", "known_error": "On crystals of molecules or chains in our tests, it missed measured formation enthalpies by 0.07 eV per atom and volumes by 3% on average. Its competing phases and elements may have used any of our builds. Put on one zero, their energies agreed within 0.13 meV per atom in nine of ten, but about one magnetic run in fifty ended in another state."}, "notes": ["A learned potential took the relaxation's first steps, and DFT finished it. No distortion of lower symmetry was looked for, except any that an order of spins or orbitals brings, so the crystal may be unstable against one.", "The hull is built from a list of measured and predicted phases of these elements, in the same method. Most of those were relaxed by a learned potential and then loosely by DFT, which in a few left the potential's cell as it was.", "The cohesive energy is relative to free atoms, and not to free molecules.", "A label such as Cl1 counts that element's sites, in the structure's order.", "The formation energy is relative to grey As and Cl₂ molecules.", "In a crystal of molecules, the gap in r²SCAN+rVV10 was typically 35 to 45% narrower than by G₀W₀ in our tests."], "structure": {"cell": {"a": 4.123, "b": 9.389, "c": 11.315}, "sites": [["As", "4a", 0.0019, 0.1972, 0.2876], ["Cl", "4a", 0.2286, 0.7973, 0.6206], ["Cl", "4a", 0.2341, 0.6343, 0.8828], ["Cl", "4a", 0.2459, 0.9851, 0.8667]], "relaxed_in": "r²SCAN+rVV10", "before_relaxation": {"source": "a measured one from the Crystallography Open Database", "space_group": "P2_12_12_1", "cell": {"a": 4.296, "b": 9.475, "c": 11.331}, "sites": [["As", "4a", 0.0122, 0.1989, 0.2878], ["Cl", "4a", 0.2327, 0.7964, 0.6238], ["Cl", "4a", 0.2404, 0.6349, 0.879], ["Cl", "4a", 0.2486, 0.9778, 0.8677]]}}, "values": {"formation_energy_eV_per_atom": -0.905, "energy_above_hull_meV_per_atom": 0, "cohesive_energy_eV_per_atom": 2.65, "band_gap_eV": 4.1, "gap_is_direct": false, "least_direct_gap_eV": 4.45, "density_g_per_cm3": 2.75, "volume_Å3_per_atom": 27.37, "magnetic_order": "none", "dimensions_of_bonding": 0, "is_polar": false, "nearest_neighbours_Å": {"As–Cl": 2.19}, "neighbours": {"As": "3 Cl (2 at 2.19 and 1 at 2.20 Å) [AsCl₃ trigonal pyramid]", "Cl1": "1 As at 2.19 Å", "Cl2": "1 As at 2.20 Å", "Cl3": "1 As at 2.19 Å"}, "lowest_mixture_of_other_formulas": [{"formula": "AsCl5", "space_group": "P4/n", "share_of_atoms": 0.833, "formation_energy_eV_per_atom": -0.658, "structure_is_by_analogy": true}, {"formula": "As2Cl", "space_group": "C2/m", "share_of_atoms": 0.167, "formation_energy_eV_per_atom": -0.357, "structure_is_from": "Alexandria"}], "energy_above_that_mixture_meV_per_atom": -297}, "measured": ["Measured at 221 K: a = 4.296 Å, b = 9.475 Å and c = 11.331 Å (Inorganic Chemistry, 2002; COD 4317526). The relaxed volume is 5.0% smaller. In the measured cell, the relaxed fractional coordinates put every atom within 0.08 Å of its measured place.", "The measured melting point is 257 K (quoted by Bagheri and Komsa, arXiv:2207.07364, 2022)."], "notes_on_the_results": {"notes": ["Its volume ends 5% smaller than in the measured structure from which it began. The calculation leaves out thermal and zero-point expansion.", "The strongest bonds, judged by their lengths, form separate AsCl₃ groups, and the shortest contact between those is Cl–Cl at 3.53 Å.", "The AsCl₅ in the mixture lies 6 meV per atom below a measured form, which is in space group Pmmn (COD 1535158).", "Another structure of this formula, one built by analogy with a form of PCl₃, in space group Pnma, is level with the crystal, and has nearly the same volume.", "No moments survive from a start with parallel spins.", "The band gap is indirect, from a point near k = (0.4, 0.39, 0.06) to a point near k = (0, 0, 0.37). The least direct gap lies at a point near k = (0.4, 0.39, 0.06). Here k is in the reciprocal axes of the conventional cell."]}, "run_times": {"relaxation_and_ground_state": ["r²SCAN+rVV10 single point (16 atoms, 20 k-points, spin-polarised): 20 s on 4 vCPUs (AMD EPYC 9R45).", "r²SCAN+rVV10 relaxation (16 atoms, 20 k-points, 8 steps): 70 s on 4 vCPUs (Intel Xeon Platinum 8259CL).", "r²SCAN+rVV10 relaxation (16 atoms, 84 k-points, 2 steps): 3 s on one H100 GPU.", "r²SCAN+rVV10 single point with band energies, 2 runs (16 atoms, 24 k-points): 15 s (bands at 63 k-points) and 19 s (bands at 43 k-points) on 16 vCPUs (AMD EPYC).", "r²SCAN+rVV10 single point with band energies (16 atoms, 24 k-points, bands at 7 k-points): 17 s on 4 vCPUs (AMD EPYC).", "Together these used 16 vCPU-minutes and 3 s of an H100."]}}